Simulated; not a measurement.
{"formula": "Ba2Sb3", "space_group": "P2_1/c", "property": "refractive index and optical absorption", "method": {"name": "r²SCAN+rVV10 by independent particles, moved to HSE06's gap, without excitons, local fields, phonons or spin–orbit coupling", "program": "dft", "known_error": "In our tests on 54 crystals with direct gaps over 1.2 eV, it missed the refractive index measured below the gap by 3% on average, while Abbe numbers were about a quarter too high, and absorption near the edge was often only half the measured."}, "notes": ["Local fields, which are strong in a molecule or a molecular ion, would lower the index most along its bonds, and can halve the birefringence. If p, d or f levels of Sb form a band edge, spin–orbit coupling mixes them, which can brighten a weak or forbidden transition, though not one that parity forbids.", "Coordinates of k are in the reciprocal axes of the conventional cell.", "The remaining notes are on the crystal's structure and ground state.", "Without spin–orbit coupling, a narrow gap in r²SCAN+rVV10 of a compound of Sb, Te, Hg or Tl can be too wide as well as too narrow."], "caution": "The crystal's structure or ground state is in some doubt; see the notes after the results.", "values": {"refractive_index_at_long_wavelengths": 3.92, "electronic_permittivity": 15.3, "refractive_index_at_589_nm": 3.61, "refractive_index_at_589_nm_by_polarisation": {"along b": 3.38, "at 15° from a": 3.51, "at 16° from c": 3.93}, "birefringence_at_long_wavelengths": 0.404, "birefringence_at_589_nm": 0.554, "abbe_number": null, "onset_of_direct_absorption_at_1_per_μm_eV": 0.93, "onset_above_band_gap_eV": 0.22, "onset_of_direct_absorption_at_10_per_μm_eV": 1.08, "direct_absorption_at_589_nm_per_μm": 38, "efficiency_of_an_ideal_solar_cell_0.5_μm_thick_by_direct_absorption_percent": 20.1}, "structure": {"cell": {"a": 6.969, "b": 13.516, "c": 15.881, "beta": 90.25}, "sites": [["Ba", "4e", 0.024, 0.2273, 0.2387], ["Ba", "4e", 0.2478, 0.6229, 0.0077], ["Ba", "4e", 0.2514, 0.126, 0.9922], ["Ba", "4e", 0.4731, 0.5246, 0.2446], ["Sb", "4e", 0.0007, 0.0205, 0.6683], ["Sb", "4e", 0.1024, 0.5484, 0.6581], ["Sb", "4e", 0.2416, 0.1162, 0.4197], ["Sb", "4e", 0.2599, 0.6336, 0.4287], ["Sb", "4e", 0.411, 0.7056, 0.6652], ["Sb", "4e", 0.4935, 0.2295, 0.6593]], "relaxed_in": "r²SCAN+rVV10", "starting_structure": "a calculated one from the Materials Project"}, "ground_state": {"method": "r²SCAN+rVV10", "program": "dft", "energy_above_hull_meV_per_atom": 0, "magnetic_order": "none"}, "notes_on_the_results": {"notes": ["Every transition is moved up by 0.20 eV, which makes the least direct gap 0.90 eV, as in HSE06. The band gap in HSE06 is 0.70 eV, and without phonons nothing is absorbed between the two.", "The transition across r²SCAN+rVV10's least direct gap, at a point near k = (0.2, 0.16, 0.5), is weak: its Kane energy 2|p|²/m is 0.13 eV, as a mean over polarisations. The first transition at that point whose mean Kane energy is 1 eV or more lies 0.50 eV higher.", "The polarisations' onsets lie close together: their spread, from where one reaches 1 per μm to where all do, is 0.03 eV.", "Up to 8 eV, the mean ε₂, smoothed, has a peak of 14 at 1.8 eV.", "Light of 589 nm lies above the direct gap, so the index there is the real part of a complex one, which we haven't tested and which can change fast with the wavelength. The mean index doesn't rise from 656 nm to 486, where it is 3.81 and 3.21, so it has no Abbe number.", "Sunlight (AM1.5G) offers 60.5 mA/cm² above the band gap of 0.70 eV, of which a film 500 nm thick on a mirror, with no reflection at its front, absorbs 51.7 by direct transitions. With only the radiative loss of a perfect absorber with that gap, a film's efficiency would be 20.1%.", "The onsets share the error of HSE06's gap. In our tests on 27 semiconductors to which it gave under 1 eV, HSE06 missed the measured gap by 0.2 eV on average.", "The remaining notes are on the crystal's structure and ground state.", "Learned potentials relaxed some other structures of this formula and put them higher, and DFT didn't calculate them, so one may still be lower."]}, "run_times": {"this_property": ["HSE06 single point with band energies (40 atoms, 4 k-points, bands at 11 k-points): 4.3 min on 32 vCPUs (Intel Xeon).", "r²SCAN+rVV10 single point with independent-particle optics (40 atoms, 24 k-points, 330 empty bands): 55 min on 32 vCPUs (AMD EPYC).", "r²SCAN+rVV10 single point with independent-particle optics (40 atoms, 24 k-points, 1 k-point for the optics, 148 empty bands): 1.8 min on 16 vCPUs (AMD EPYC).", "Together these used 32 vCPU-hours."]}}